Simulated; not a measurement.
{"formula": "Cr3Si", "space_group": "R-3c", "property": "the elastic constants, and the bulk, shear and Young's moduli, in a hybrid", "method": {"name": "small strains in a hybrid, starting from the crystal as relaxed in HSEsol", "program": "dft", "run_in": "HSEsol", "as_run": ["The DFT code strained the relaxed crystal in HSEsol. Its stresses aren't corrected for its coarse k-mesh, since r²SCAN may not hold this insulator's state."], "by_quantity": ["elastic constant C₁₁, elastic constant C₁₂, elastic constant C₁₃, elastic constant C₃₃, elastic constant C₄₄, elastic constant C₆₆: HSEsol; in the listed cell's axes, as a mean over any domains of the calculated R-3c structure"], "in_general": "The crystal is strained slightly along each independent direction, in the hybrid that relaxed it and its own magnetic order. Each cell's atoms are relaxed on a coarse k-mesh, and r²SCAN's change of stress on a fine one corrects for that, except in a magnetic or correlated insulator, or where a strain nearly closes r²SCAN's gap. The moduli are Hill's means at 0 K. The DFT code relaxes the crystal and each strained cell's atoms, and gives the stresses. Our own scripts combine them and fit the constants."}, "caution": "Some of these results are doubtful; see the notes after them.", "values": {"bulk_modulus_in_GPa": 104, "shear_modulus_in_GPa": 78, "Young's_modulus_in_GPa": 187}, "structure": {"cell": {"a": 6.834, "c": 8.292}, "sites": [["Cr", "18e", 0.2736, 0, 0.25], ["Si", "6b", 0, 0, 0]], "relaxed_in": "HSEsol", "starting_structure": "a measured one from the Crystallography Open Database"}, "notes_on_the_results": {"notes": ["The DFT code strained the relaxed crystal in HSEsol. Its stresses aren't corrected for its coarse k-mesh, since r²SCAN may not hold this insulator's state.", "Elastic constants in GPa (atoms relaxed under strains of about 1%, x along a and y in the plane of a and b): C₁₁ = 220, C₁₂ = 62.7, C₁₃ = 26.6, C₃₃ = 268, C₄₄ = 62.3, C₁₄ = −2.6.", "A polycrystal, by Hill's mean: bulk modulus 104 GPa, shear modulus 77.8 GPa, Young's modulus 187 GPa, Poisson's ratio 0.20."]}, "run_times": {"this_calculation": ["HSEsol relaxation in a fixed cell for the elastic constants, 5 runs (8 atoms, 108 k-points, spin-polarised): from 4.0 min (4 steps) to 13 min (5 steps) on 16 vCPUs, summing to 40 min."]}}